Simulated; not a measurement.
{"formula": "RbTlMo2O8", "space_group": "P-3m1", "property": "relaxed structure and formation energy", "method": {"name": "r²SCAN", "program": "our DFT code", "known_error": "On oxides and halides in our tests, it missed measured formation enthalpies by 0.07 eV per atom and volumes by 1% on average. Its competing phases and elements may have used any of our builds. Put on one zero, their energies agreed within 0.13 meV per atom in nine of ten, but about one magnetic run in fifty ended in another state."}, "notes": ["A learned potential took the relaxation's first steps, and DFT finished it. No distortion of lower symmetry was looked for, except any that an order of spins or orbitals brings, so the crystal may be unstable against one.", "The values with spin–orbit coupling rest on a further run, with no atom moved. All the others leave it out. In our tests on six compounds, our DFT code and VASP differed by 0.01 eV per atom on average in the coupling's effect on the formation energy.", "The hull is built from a list of measured and predicted phases of these elements, in the same method. Most of those were relaxed by a learned potential and then loosely by DFT, which in a few left the potential's cell as it was.", "In our tests the cohesive energies of 22 transition metals missed by 0.4 eV per atom on average, and a compound carries its elements' errors in proportion.", "Without spin–orbit coupling, which lowers free atoms of Tl, Pb, Bi and Po, the cohesive energy is too high.", "A label such as O1 counts that element's sites, in the structure's order.", "The formation energy is relative to bcc Rb, hcp Tl, bcc Mo and O₂ molecules.", "In a wide-gap oxide of Ti, V, Nb, Ta, Mo or W, the gap in r²SCAN is typically 0 to 15% below the measured edge of absorption, by our tests."], "values": {"formation_energy_eV_per_atom": -1.882, "energy_above_hull_meV_per_atom": 17, "cohesive_energy_eV_per_atom": 4.95, "band_gap_eV": 3.65, "gap_is_direct": true, "least_direct_gap_eV": 3.65, "density_g_per_cm3": 4.33, "volume_Å3_per_atom": 19.47, "magnetic_order": "none", "formation_energy_with_spin_orbit_eV_per_atom": -1.871, "band_gap_with_spin_orbit_eV": 3.67, "least_direct_gap_with_spin_orbit_eV": 3.67, "dimensions_of_bonding": 3, "is_polar": false, "nearest_neighbours_Å": {"Mo–O": 1.72, "Tl–O": 2.21, "Rb–O": 3.0}, "neighbours": {"Rb": "12 O (6 at 3.00 and 6 at 3.43 Å)", "Tl": "6 O at 2.21 Å [TlO₆ octahedron, angles 85 to 95°]", "Mo": "4 O (1 at 1.72 and 3 at 1.78 Å) [MoO₄ tetrahedron]", "O1": "1 Mo at 1.72 Å and 3 Rb at 3.43 Å", "O2": "1 Mo at 1.78 Å, 1 Tl at 2.21 Å (Mo–O–Tl 159°) and 1 Rb at 3.00 Å"}, "shortest_distances_of_other_pairs_Å": {"Rb–Tl": 3.84, "Rb–Mo": 3.92, "Tl–Mo": 3.93}, "lowest_mixture_of_other_formulas": [{"formula": "Rb2Mo3O10", "space_group": "C2/c", "share_of_atoms": 0.625, "formation_energy_eV_per_atom": -2.211, "structure_is_from": "the Materials Project"}, {"formula": "Tl2Mo4O13", "space_group": "Pbca", "share_of_atoms": 0.198, "formation_energy_eV_per_atom": -1.958, "structure_is_from": "the Materials Project"}, {"formula": "Tl2O3", "space_group": "Ia-3", "share_of_atoms": 0.156, "formation_energy_eV_per_atom": -0.783, "structure_is_from": "the Materials Project"}, {"formula": "O2", "space_group": "C2/m", "share_of_atoms": 0.021, "formation_energy_eV_per_atom": -0.028, "structure_is_from": "the Materials Project"}], "energy_above_that_mixture_meV_per_atom": 10}, "structure": {"cell": {"a": 5.929, "c": 7.673}, "sites": [["Rb", "1a", 0, 0, 0], ["Tl", "1b", 0, 0, 0.5], ["Mo", "2d", "1/3", "2/3", 0.2482], ["O", "2d", "1/3", "2/3", 0.0243], ["O", "6i", 0.1686, 0.8314, 0.3201]], "relaxed_in": "r²SCAN", "before_relaxation": {"source": "a calculated one from the Alexandria database", "space_group": "P-3m1", "cell": {"a": 6.023, "c": 7.927}, "sites": [["Rb", "1a", 0, 0, 0], ["Tl", "1b", 0, 0, 0.5], ["Mo", "2d", "1/3", "2/3", 0.2546], ["O", "2d", "1/3", "2/3", 0.0341], ["O", "6i", 0.1677, 0.8323, 0.3232]]}}, "notes_on_the_results": {"notes": ["Through its 6 O, Tl shares corners with 6 Mo. Through its 4 O, Mo shares corners with 3 Tl. That count leaves out Rb.", "The crystal lies 17 meV per atom above another structure of this formula, one built by analogy with a form of RbYMo₂O₈, in space group Pbcn. That structure has a formation energy of −1.898 eV per atom and 16.3 Å³ per atom, and is listed with 48 atoms in its primitive cell. On its own mesh of k-points, that structure's gap is 2.2 eV in r²SCAN.", "No moments survive from a start with parallel spins.", "The band gap is direct, at M."]}, "run_times": {"relaxation_and_ground_state": ["The learned potential PET-MAD, first guess at the structure, which DFT may not use (12 atoms): 12 s on 4 vCPUs (AMD EPYC).", "Our DFT code, r²SCAN single point, 3 runs (12 atoms): from 6 s (36 k-points) to 13 s (240 k-points) on 4 vCPUs (Intel Xeon), summing to 30 s.", "Our DFT code, r²SCAN relaxation (12 atoms, 48 k-points, 5 steps): 10 s on 4 vCPUs (Intel Xeon).", "Our DFT code, r²SCAN single point with band energies, 2 runs (12 atoms, 48 k-points): 7 s (bands at 16 k-points) and 18 s (bands at 38 k-points) on 4 vCPUs (Intel Xeon).", "Our DFT code, r²SCAN+SOC single point with band energies (12 atoms, 36 k-points, bands at 9 k-points): 7 s on 16 vCPUs (Intel Xeon).", "Together these used 7.0 vCPU-minutes."]}}